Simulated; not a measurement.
{"formula": "LaSAt", "space_group": "R-3m", "property": "effective masses", "method": {"name": "r²SCAN+rVV10 without spin–orbit coupling or phonons, as the bare bands' conductivity masses, averaged over each edge's carriers at 300 K", "program": "The DFT code and BoltzTraP2 26.3.1", "known_error": "Without spin–orbit coupling, masses in compounds of Tl, Pb, Bi, Po or At can be far off, and in our tests on two lead chalcogenides were about four times the measured ones or more."}, "notes": ["A carrier's mass is the harmonic mean over directions.", "The distance to the next band is the least at one k-point, among the states within 0.1 eV of the edge.", "Spin–orbit coupling on its heavy atoms can change the masses markedly.", "Coordinates of k are in the reciprocal axes of the conventional cell.", "The remaining notes are on the crystal's structure and ground state.", "Nearly all the compounds of At from which the hull is built are copies of like elements' compounds, so a missing competing phase is likelier than usual.", "Spin–orbit coupling, left out unless a result names it, is strong in At. In our r²SCAN tests it raised four astatides' formation energies by 0.2 eV per At atom, lowered KAtF₄'s by as much, and narrowed the astatides' gaps by up to 0.9 eV.", "The gap in r²SCAN+rVV10 is typically 20 to 30% too narrow, by our tests.", "With spin–orbit coupling a gap in r²SCAN+rVV10 is usually too narrow, so it needn't be nearer the real one than the gap without."], "structure": {"cell": {"a": 4.731, "c": 33.71}, "sites": [["La", "6c", 0, 0, 0.1127], ["S", "6c", 0, 0, 0.1983], ["At", "6c", 0, 0, 0.3828]], "relaxed_in": "r²SCAN+rVV10", "starting_structure": "a guess, made by putting other elements into another crystal's structure, with its cell estimated from like compounds, by learned potentials and a fit to DFT's volumes"}, "values": {"electron_mass_mₑ": 1.4, "electron_masses_by_direction_mₑ": {"in the ab plane": 0.94, "along c": 15}, "electron_density_of_states_mass_mₑ": 3.7, "effective_density_of_conduction_states_at_300_K_per_cm3": 1.8e+20, "conduction_bottom_at": "near k = (0.33, 0.33, 0)", "distance_to_the_next_conduction_band_eV": 0.66, "hole_mass_mₑ": 0.92, "hole_masses_by_direction_mₑ": {"in the ab plane": 1.4, "along c": 0.56}, "hole_density_of_states_mass_mₑ": 0.95, "effective_density_of_valence_states_at_300_K_per_cm3": 2.3e+19, "valence_top_at": "Γ", "distance_to_the_next_valence_band_eV": 0.31}, "ground_state": {"method": "r²SCAN+rVV10", "program": "dft", "energy_above_hull_meV_per_atom": 0, "magnetic_order": "none"}, "run_times": {"this_property": ["r²SCAN+rVV10 single point with band energies, 2 runs (6 atoms, 49 k-points): 20 s (bands at 1 k-point) and 27 s (bands at 42 k-points) on 4 vCPUs (Intel Xeon).", "r²SCAN+rVV10 single point with band energies, 4 runs (6 atoms, 49 k-points): from 15 s (bands at 320 k-points) to 20 s (bands at 198 k-points) on 16 vCPUs (Intel Xeon), summing to 69 s.", "BoltzTraP2, band interpolation and Boltzmann transport (6 atoms, 4 bands, 448 irreducible k-points): 5 s on 4 vCPUs (AMD EPYC).", "Together these used 22 vCPU-minutes."]}}